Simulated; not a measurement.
{"subject": "a clean grain boundary", "material": "Os (hcp)", "boundary": "(11-23)[1-100] symmetric tilt boundary", "method": "Plane-wave PAW DFT in our DFT code, at 0 K, without vibrations or spin–orbit coupling. The cell is a periodic bicrystal of 48 atoms, with two equivalent boundaries about 12 Å apart. r²SCAN relaxed its atoms (to 0.01 eV/Å, from a shaken start in place of the program's test for saddles) and its third vector, with the other two held at r²SCAN's bulk lattice. The boundary's energy is the bicrystal's excess over the perfect crystal, on the same k-points in the plane. The work of separation is the energy to part one boundary into two faces in the same repeat, so it has no plastic work and no larger reconstruction. The faces are as the cut leaves them, and may keep part of the boundary. r²SCAN relaxed the faces on a coarser mesh, and their energy is on the bicrystal's. The values in PBEsol and RPBE are single points on r²SCAN's structures, scaled evenly to each method's own bulk volume. The bicrystal's mesh has 120 k-points, a Gaussian smearing of 0.15 eV is extrapolated to none, and the smooth cutoff's middle is 540 eV in r²SCAN, 450 eV in PBEsol and 450 eV in RPBE. The search for lower electronic states was on for these energies.", "search": "Potentials only proposed the structures. 1,182 trials, many with annealing, varied the grains' slide and the boundary's number of atoms, in repeats of up to 2 coincidence cells. Most ran on the learned potential NEP89, and the learned potential PET-MAD ranked the best. The first two searches, which were independent, ended on the same energy. r²SCAN relaxed 3 candidates, and this is the lowest that ended soundly, or the simplest within 0.003 J/m² plus 0.7% of it. The cut is the weakest that the potential found among 33 flat and wavy ones, with the two weakest compared in r²SCAN.", "lab_check": "This sort missed its lab check, of clean boundaries in metals. The median of three of our higher-energy boundaries stood for a polycrystal. The energies were measured hot, and ours are at 0 K. Works of separation are unchecked.", "our_tests": "These are of samples from all our crystals. Of 62 boundaries searched again, about three times as long and from other seeds, 4 fell by 3 to 5% in energy and no other by over 1%. In 30, grains 1.7 times as thick changed the energy by 1.3% on average (at most 6.5%), and the excess volume by 0.03 Å (10% of its mean). Relaxing 13 again, with no symmetry and the program's own tolerances and test for saddles, left 12 within 0.5%, while one grain of the other transformed. On six, VASP's r²SCAN was within 3% of our DFT code's in the work of separation, and in the energy within 4%, or 0.003 J/m² for a twin of 0.02.", "doubts": ["Some of these results are doubtful; see the notes after them."], "geometry": {"relation": "The upper grain is the lower one turned by 180° about the boundary's normal.", "disorientation_deg": 87, "lower_grain's_directions": {"x": "[1-100]", "y": "[11-2-2]"}, "r²SCAN_lattice_constants_A": [2.738, 2.738, 4.318], "in_series": ["symmetric tilt about [1-100], at 93° (the tilt angle, which is 0° on (0001))", "twins by 180° about the boundary's normal"]}, "boundary_energy_J_m2": {"r²SCAN": 2.345, "PBEsol": 2.448, "RPBE": 2.164}, "work_of_separation_J_m2": {"r²SCAN": 6.11, "PBEsol": 6.4, "RPBE": 5.22}, "agreement": "The methods agree on the sign of the boundary's energy, and span 12% of r²SCAN's value. The methods agree on the sign of the work of separation, and span 19% of r²SCAN's value.", "r²SCAN_plain_faces": {"about": "r²SCAN relaxed the perfect crystal's slab, 14 Å thick or more and in its smallest repeat, at the flat cut on this plane that the potential found weakest. Where the grains' planes differ, it's the mean of their two slabs. The work to those faces is the work of that cleaving less the boundary's energy.", "work_of_cleaving_the_perfect_crystal_J_m2": 8.43, "work_of_separation_to_those_faces_J_m2": 6.09}, "r²SCAN_form": {"about": "A bond joins atoms within 3.28 Å. An atom is disturbed if its nearest shells, of twelve or more atoms, lie, as a root mean square, over a tenth of the shortest bond from their places in either grain. A hole's radius is the distance from its middle to the nearest nucleus. Counts are for one boundary.", "excess_volume_A3_per_A2": 0.31, "repeat_in_coincidence_cells": 1, "repeat's_area_A2": 28.3, "the_boundary's_plane_is": "no mirror or glide plane", "disturbed_atoms_per_nm2": 31.8, "net_bonds_missing_per_nm2": 14.2, "bonds_cut_in_separation_per_nm2": 46.0, "shortest_distances_A": {"bicrystal": {"Os–Os": 2.48}, "bulk": {"Os–Os": 2.68}}, "roomiest_hole's_radius_A": {"bicrystal": 2.1, "bulk": 1.91}}, "r²SCAN_sites": {"about": "The 11 most disturbed of the boundary's unlike sites, and then the bulk's.", "columns": ["element", "height_over_the_boundary_A", "in_each_repeat", "bonds", "shortest_bond_A", "mean_bond_A", "voronoi_volume_A3", "bader_charge_e"], "rows": [["Os", -0.02, 1, 12, 2.62, 2.81, 16.0, 0.0], ["Os", 0.47, 1, 12, 2.58, 2.8, 15.6, 0.01], ["Os", -0.78, 1, 10, 2.52, 2.67, 15.0, 0.02], ["Os", 1.15, 1, 10, 2.48, 2.67, 14.9, -0.01], ["Os", -1.3, 1, 11, 2.48, 2.74, 14.9, -0.01], ["Os", 1.61, 1, 11, 2.52, 2.7, 14.4, 0.01], ["Os", -1.8, 1, 11, 2.58, 2.68, 14.2, 0.0], ["Os", 2.03, 1, 11, 2.61, 2.7, 14.7, -0.02], ["Os", -2.14, 1, 12, 2.54, 2.76, 14.8, -0.03], ["Os", -2.67, 1, 12, 2.63, 2.72, 14.2, -0.02], ["Os", 2.51, 1, 12, 2.59, 2.72, 14.1, -0.01], ["Os", "bulk", null, 12, 2.68, 2.71, 14.0, 0.0]]}, "r²SCAN_other_forms": [{"repeat_in_coincidence_cells": 1, "boundary_energy_J_m2": 2.597, "excess_volume_A3_per_A2": 0.36}], "r²SCAN_structure": {"about": "The relaxed bicrystal, in Cartesian Å. One boundary lies at z = 12.21, and the other at about 0.", "cell": [[4.742, 0.0, 0.0], [2.371, 5.959, 0.0], [0.0, 0.0, 24.422]], "atoms": ["Os 3.58 3.61 0.47", "Os 4.61 1.16 1.15", "Os 6.11 4.61 1.61", "Os 2.19 2.04 2.03", "Os 3.74 5.51 2.51", "Os 4.55 3.01 3.02", "Os 3.74 0.51 3.58", "Os 2.18 3.96 4.05", "Os 1.38 1.45 4.53", "Os 4.54 4.91 5.02", "Os 3.75 2.41 5.52", "Os 6.92 5.85 6.03", "Os 1.38 3.34 6.51", "Os 2.16 0.83 7.02", "Os 3.76 4.29 7.52", "Os 4.55 1.79 7.99", "Os 6.11 5.22 8.48", "Os 2.18 2.73 8.97", "Os 1.37 0.25 9.54", "Os 4.54 3.70 10.07", "Os 3.74 1.15 10.41", "Os 2.22 4.55 10.92", "Os 1.25 2.11 11.43", "Os 4.80 5.70 12.19", "Os 3.53 2.35 12.68", "Os 2.51 4.80 13.36", "Os 1.00 1.35 13.82", "Os 4.92 3.92 14.24", "Os 3.37 0.45 14.72", "Os 2.56 2.95 15.24", "Os 3.37 5.45 15.79", "Os 4.93 2.00 16.26", "Os 5.74 4.51 16.74", "Os 2.58 1.05 17.24", "Os 3.36 3.55 17.73", "Os 0.19 0.11 18.24", "Os 5.74 2.62 18.72", "Os 4.95 5.13 19.23", "Os 3.36 1.67 19.74", "Os 2.56 4.17 20.20", "Os 1.00 0.74 20.70", "Os 4.93 3.23 21.18", "Os 5.74 5.71 21.76", "Os 2.57 2.26 22.28", "Os 3.38 4.81 22.62", "Os 4.90 1.41 23.13", "Os 5.87 3.85 23.64", "Os 2.31 0.26 24.40"]}, "notes_on_the_results": {"doubts": ["With all its atoms free, the cleaved cell's thin grains or its second boundary changed, and r²SCAN's work of separation was 6.09 J/m². So the half of it around that boundary was held, which can leave the work a few per cent high.", "On the final mesh the cleaved cell has a force of 0.2 eV/Å left, counting its held atoms."]}, "run_times": ["search for the boundary's low forms, on the learned potential NEP89 (in LAMMPS) and the learned potential PET-MAD, 2 runs: 335 to 389 s each on 16 vCPUs (AMD EPYC).", "r²SCAN relaxation of the bulk, in our DFT code (2 atoms): 34 s on 16 vCPUs (AMD EPYC).", "r²SCAN relaxation of one form of the boundary, with single points of it and of the perfect crystal, in our DFT code, 3 runs (48 atoms): 362 to 634 s each on 16 vCPUs (AMD EPYC 9755).", "r²SCAN single points of the bicrystal and the perfect crystal, in our DFT code, 2 runs (48 atoms): 662 to 2,894 s each on 16 vCPUs (Intel Xeon).", "search for the weakest cut, on the learned potential PET-MAD, 2 runs (48 atoms): 58 to 84 s each on 16 vCPUs (AMD EPYC).", "r²SCAN relaxation and single point of the cleaved cell, in our DFT code, 5 runs (30 to 48 atoms): 640 to 2,129 s each on 16 vCPUs (AMD EPYC, Intel Xeon).", "PBEsol relaxation of the bulk, in our DFT code (2 atoms): 21 s on 16 vCPUs (AMD EPYC).", "PBEsol single points of the bicrystal and the perfect crystal, in our DFT code (48 atoms): 262 s on 16 vCPUs (AMD EPYC).", "PBEsol single point of the cleaved cell, in our DFT code (48 atoms): 569 s on 16 vCPUs (Intel Xeon).", "RPBE relaxation of the bulk, in our DFT code (2 atoms): 18 s on 16 vCPUs (AMD EPYC).", "RPBE single points of the bicrystal and the perfect crystal, in our DFT code (48 atoms): 219 s on 16 vCPUs (AMD EPYC).", "RPBE single point of the cleaved cell, in our DFT code (48 atoms): 706 s on 16 vCPUs (Intel Xeon).", "search for the perfect crystal's weakest flat cut, on the learned potential PET-MAD (30 atoms): 21 s on 8 vCPUs (AMD EPYC)."]}